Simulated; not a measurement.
{"series": "Guests making the same hops into vacancies of amorphous Ta₇₅Si₂₅, in which only the guest changes", "guest": "Re", "host": "amorphous Ta₇₅Si₂₅", "what": "One Re atom on a site of Ta, hopping into a vacancy of that site's element beside it. A real glass needn't diffuse by vacancies, which can close up, above all when it's warm.", "method": "Plane-wave PAW DFT in our DFT code, in neutral cells at the host's own lattice, with a Gaussian smearing of 0.1 eV and no vibrational terms. r²SCAN relaxed the atoms to about 0.025 eV/Å, and ran climbing-image elastic bands to 0.06, at the one k-point (¼, ¼, ¼) and without the program's default test that a top has only one unstable direction. Its energies are single points with a search for lower electronic states, on a shifted 2×2×2 mesh, with a smooth cutoff centred on 510 eV, and are extrapolated to no smearing. PBEsol and RPBE have the same structures, scaled to the host's volume in that functional, with no relaxation or search of their own, so a very low barrier can come out negative. They start from r²SCAN's state, or for a foreign guest from V to Ni afresh, with a moment on it.", "search": "The learned potential PET-MAD-S 1.6 tried 24 random vacancies, each with up to three of its nearest like atoms. 19 stayed open at both ends of a hop with a barrier, and each took its easiest such hop. r²SCAN ran 12 of them for the host's own atom, and these are among those that it confirmed. So they aren't a fair sample of all its sites, and probably favour that atom over a guest. A guest starts from that atom's band. The potential also relaxed three bowed paths for it, and r²SCAN ran the lowest that went another way, if that was about as low. Other neighbours' hops, and the vacancy's way back round the guest, weren't tried.", "definitions": "The substitution energy is that of exchanging a host atom for the guest, with both elements as reservoirs. It and the binding count from any lower state to which the host relaxed once its atom was put back (host_settled_by_eV). A vacancy's formation energy is against its own element too. The binding is positive where the guest makes the vacancy cheaper to form. The barrier is the path's top over its start. The activation over the host's own atom is the guest's barrier, less that atom's on the same hop and less the binding. An element's reference is its crystal, relaxed in each functional: hexagonal close-packed Re; body-centred cubic Ta. A rate is (kT/h) exp(−barrier/kT), with that prefactor assumed, for a guest that is already at the start. It ignores the hop back, and so is no rate of diffusion. Neighbours lie within 0.45 Å of the sum of the two covalent radii. Charges and volumes are Bader's, and are null where the program warned of unstable basins at or beside the guest, and for Be, whose charges proved erratic. Moments are Hirshfeld's, and in a host that is otherwise no magnet a small one on the cell alone may be an artefact. atoms_near lists those within 3.6 Å of the guest, by their x, y and z from it in Å. band is at the one k-point, and gives each image's distance of the guest from its start in Å, and its energy in eV. Of the other bands, an unfinished one was usually stopped as too high, so its top is no saddle, and one to no well ends under 0.05 eV below its top. band's_warnings are the program's own codes. estimated_change_at_a_relaxed_volume_eV comes from the pressures and the bulk modulus, and isn't included in any value.", "lab_check": "This sort of host hasn't been checked. In metallic glasses, changes between guests in the main method's mean activation over the host's own atom missed those in measured activation energies of diffusion by 105% of their size.", "known_errors": "Sites differ, and one guest's barriers in one host scatter by a median 60% of their mean. A missed path leaves a barrier too high. Twice as many bowed paths from another seed moved 48 barriers by a mean of 0.000 eV (0.0% of their mean size). Going from the one k-point to the mesh moved 1309 barriers of voids and vacancies by a mean of 0.05 eV (5% of their mean size), and a 3×3×3 mesh then moved 16 voids' barriers by a mean of 0.02 eV (1% of their mean size). VASP's r²SCAN, on the same structures, differed from 23 barriers by a mean of 0.005 eV (0.5% of their mean size). The test of a top's order left 13 voids' barriers unchanged, 12 of them in metallic glasses. Three more, in trial cells of nitrides, gave no comparison, as the repeat found a lower start. No larger cell was tried.", "the_host": {"cells": "3 periodic cells with no surface, chosen from four or five for a low energy and no strong Bragg peak, though so small a cell can be partly ordered or demixed. Learned potentials quenched them from the melt (NEP89, under 1 GPa, at about 4 and 60 K/ps). The learned PET-MAD-S 1.6 annealed each briefly and kept whichever of 770 or more local disturbances, swaps of unlike atoms among them, lowered it, and r²SCAN relaxed it to about zero stress. Such a glass can still settle further, and a deposited film can be more porous, less pure or crystalline.", "atoms_in_a_cell": {"Si": 25, "Ta": 75}, "in_r²SCAN_without_spin": {"density_g_cm3": 13.92, "one_cell's_rough_bulk_modulus_GPa": 210, "states_at_the_Fermi_level_per_eV_and_atom": 0.59, "mean_Bader_charges_e": {"Si": -1.31, "Ta": 0.44}}}, "over_the_hops": {"on_Ta_sites": {"substitution_energy_eV": {"count": 4, "mean": {"r²SCAN": -0.46, "PBEsol": -0.38, "RPBE": -0.38}, "r²SCAN's_range": [-0.89, 0.05], "r²SCAN's_standard_error": 0.22, "methods'_agreement_beyond_0.05_eV": {"on_each_member's_sign": {"agree": 4, "disagree": 0}, "on_each_pair's_order": {"agree": 5, "disagree": 0, "too_close_to_tell": 1}}}, "binding_to_the_vacancy_eV": {"count": 4, "mean": {"r²SCAN": -0.08, "PBEsol": -0.09, "RPBE": -0.07}, "r²SCAN's_range": [-0.37, 0.17], "r²SCAN's_standard_error": 0.12, "methods'_agreement_beyond_0.05_eV": {"on_each_member's_sign": {"agree": 3, "disagree": 0, "too_close_to_tell": 1}, "on_each_pair's_order": {"agree": 6, "disagree": 0}}}, "barrier_eV": {"count": 4, "mean": {"r²SCAN": 1.44, "PBEsol": 1.26, "RPBE": 1.3}, "r²SCAN's_range": [1.22, 1.65], "r²SCAN's_standard_error": 0.11, "methods'_agreement_beyond_0.05_eV": {"on_each_member's_sign": {"agree": 4, "disagree": 0}, "on_each_pair's_order": {"agree": 4, "disagree": 0, "too_close_to_tell": 2}}}, "activation_over_the_host's_own_atom_eV": {"count": 4, "mean": {"r²SCAN": 1.03, "PBEsol": 0.94, "RPBE": 0.92}, "r²SCAN's_range": [0.62, 1.52], "r²SCAN's_standard_error": 0.19, "methods'_agreement_beyond_0.05_eV": {"on_each_member's_sign": {"agree": 4, "disagree": 0}, "on_each_pair's_order": {"agree": 6, "disagree": 0}}}}}, "hops": [{"hop": 1, "cell": 1, "between_sites_of": "Ta", "barrier_eV": {"r²SCAN": 1.22, "PBEsol": 1.08, "RPBE": 1.15}, "end_over_start_eV": {"r²SCAN": 0.18, "PBEsol": 0.06, "RPBE": 0.14}, "substitution_energy_eV": {"r²SCAN": -0.77, "PBEsol": -0.71, "RPBE": -0.68}, "binding_to_the_vacancy_eV": {"r²SCAN": -0.37, "PBEsol": -0.42, "RPBE": -0.33}, "activation_over_the_host's_own_atom_eV": {"r²SCAN": 1.52, "PBEsol": 1.47, "RPBE": 1.41}, "barrier_of_the_host's_own_atom_eV": {"r²SCAN": 0.08, "PBEsol": 0.02, "RPBE": 0.08}, "vacancy's_formation_energy_with_no_guest_eV": {"r²SCAN": 2.82, "PBEsol": 2.83, "RPBE": 2.61}, "log10_of_the_hop's_rate_per_s": {"100 °C": {"r²SCAN": -3.6, "PBEsol": -1.7, "RPBE": -2.7, "spread": 1.9}, "400 °C": {"r²SCAN": 4.0, "PBEsol": 5.1, "RPBE": 4.5, "spread": 1.1}}, "in_r²SCAN": {"with_no_vacancy": {"distance_from_the_site_Å": 0.1, "neighbours": {"Si": {"count": 2, "shortest_Å": 2.49, "mean_Å": 2.5}, "Ta": {"count": 10, "shortest_Å": 2.61, "mean_Å": 2.9}}, "charge_e": -1.43, "volume_Å³": 20.4, "moment_μB": 0.0}, "at_the_start": {"neighbours": {"Si": {"count": 2, "shortest_Å": 2.46, "mean_Å": 2.49}, "Ta": {"count": 9, "shortest_Å": 2.61, "mean_Å": 2.92}}, "charge_e": -1.3, "volume_Å³": 21.9, "moment_μB": 0.0, "atoms_near": "Si -0.55 -1.84 -1.54; Si -1.54 1.98 0.21; Ta 1.46 -0.06 -2.17; Ta -1.79 0.09 1.90; Ta 2.60 0.84 0.63; Ta 0.77 2.52 -1.05; Ta -1.05 -2.51 0.99; Ta -1.54 0.57 -2.46; Ta 0.45 1.86 2.30; Ta 0.91 -1.44 2.75; Ta -3.21 -0.62 -0.44"}, "at_the_top": {"neighbours": {"Si": {"count": 2, "shortest_Å": 2.65, "mean_Å": 2.66}, "Ta": {"count": 8, "shortest_Å": 2.65, "mean_Å": 3.07}}, "charge_e": -0.82, "volume_Å³": 22.8, "moment_μB": 0.0, "atoms_near": "Si -1.78 -0.64 -1.86; Ta 1.50 2.15 0.43; Si 2.36 -0.11 -1.25; Ta -0.38 -0.52 2.63; Ta 0.21 1.08 -2.51; Ta -2.37 -1.47 0.54; Ta 2.78 -0.14 1.38; Ta -2.80 0.99 1.47; Si 1.50 -2.19 1.99; Ta -0.78 2.85 1.90"}, "moving_most_across_the_top": "the guest", "at_the_end": {"neighbours": {"Si": {"count": 3, "shortest_Å": 2.56, "mean_Å": 2.62}, "Ta": {"count": 8, "shortest_Å": 2.62, "mean_Å": 2.94}}, "charge_e": -0.86, "volume_Å³": 20.8, "moment_μB": 0.0}, "jump_Å": 2.5, "neighbours_left_behind": 6, "other_atoms_that_moved_over_1_Å": [], "band": [[0.0, 0.0], [0.3, 0.31], [0.7, 0.93], [1.2, 1.1], [1.7, 1.24], [2.3, 0.47], [2.5, 0.07]], "moved_with_spin": false, "rise_in_the_cell's_pressure_from_start_to_top_GPa": -0.45, "estimated_change_at_a_relaxed_volume_eV": {"barrier": -0.03}}}, {"hop": 2, "cell": 1, "between_sites_of": "Ta", "barrier_eV": {"r²SCAN": 1.65, "PBEsol": 1.45, "RPBE": 1.45}, "end_over_start_eV": {"r²SCAN": -0.24, "PBEsol": -0.41, "RPBE": -0.22}, "substitution_energy_eV": {"r²SCAN": 0.05, "PBEsol": 0.07, "RPBE": 0.09}, "binding_to_the_vacancy_eV": {"r²SCAN": 0.17, "PBEsol": 0.17, "RPBE": 0.14}, "activation_over_the_host's_own_atom_eV": {"r²SCAN": 0.87, "PBEsol": 0.78, "RPBE": 0.76}, "barrier_of_the_host's_own_atom_eV": {"r²SCAN": 0.61, "PBEsol": 0.51, "RPBE": 0.55}, "vacancy's_formation_energy_with_no_guest_eV": {"r²SCAN": 3.33, "PBEsol": 3.31, "RPBE": 3.03}, "log10_of_the_hop's_rate_per_s": {"100 °C": {"r²SCAN": -9.4, "PBEsol": -6.7, "RPBE": -6.7, "spread": 2.7}, "400 °C": {"r²SCAN": 0.8, "PBEsol": 2.3, "RPBE": 2.3, "spread": 1.5}}, "in_r²SCAN": {"with_no_vacancy": {"distance_from_the_site_Å": 0.1, "neighbours": {"Si": {"count": 3, "shortest_Å": 2.44, "mean_Å": 2.51}, "Ta": {"count": 11, "shortest_Å": 2.67, "mean_Å": 3.14}}, "charge_e": -0.99, "volume_Å³": 20.6, "moment_μB": 0.0}, "at_the_start": {"neighbours": {"Si": {"count": 3, "shortest_Å": 2.41, "mean_Å": 2.5}, "Ta": {"count": 10, "shortest_Å": 2.64, "mean_Å": 3.17}}, "charge_e": -1.03, "volume_Å³": 21.8, "moment_μB": 0.0, "atoms_near": "Si 2.03 0.47 1.21; Si -1.83 1.56 0.52; Si -1.18 -0.46 -2.30; Ta 0.67 -2.14 -1.40; Ta 1.02 -1.86 1.92; Ta -1.64 -0.43 2.34; Ta -2.78 -0.91 -0.24; Ta 0.11 2.50 1.90; Ta 2.34 1.85 -1.11; Ta -1.05 -3.21 0.59; Ta -0.20 3.21 -1.20; Ta 3.22 -0.63 -1.34"}, "at_the_top": {"neighbours": {"Si": {"count": 4, "shortest_Å": 2.44, "mean_Å": 2.83}, "Ta": {"count": 7, "shortest_Å": 2.58, "mean_Å": 3.05}}, "charge_e": -0.76, "volume_Å³": 22.1, "moment_μB": 0.0, "atoms_near": "Si -1.83 -1.41 -0.80; Ta 2.15 1.27 0.67; Ta -0.55 2.64 0.35; Ta 0.26 -2.70 0.36; Si -1.85 0.64 1.98; Si -1.38 1.72 -2.06; Si 1.39 -0.38 2.71; Ta -2.94 0.91 -0.27; Ta 2.85 -1.32 0.32; Ta 1.24 2.29 -2.32; Ta -0.50 -2.50 -2.53"}, "moving_most_across_the_top": "the guest", "at_the_end": {"neighbours": {"Si": {"count": 3, "shortest_Å": 2.5, "mean_Å": 2.64}, "Ta": {"count": 10, "shortest_Å": 2.72, "mean_Å": 3.1}}, "charge_e": -0.89, "volume_Å³": 21.2, "moment_μB": 0.0}, "jump_Å": 3.05, "neighbours_left_behind": 7, "other_atoms_that_moved_over_1_Å": [], "band": [[0.0, 0.0], [0.3, 0.16], [0.7, 0.42], [1.2, 1.03], [1.9, 1.57], [2.6, 0.44], [3.0, -0.15], [3.0, -0.31]], "moved_with_spin": false, "rise_in_the_cell's_pressure_from_start_to_top_GPa": -0.08, "estimated_change_at_a_relaxed_volume_eV": {"barrier": -0.01}}}, {"hop": 3, "cell": 2, "between_sites_of": "Ta", "barrier_eV": {"r²SCAN": 1.61, "PBEsol": 1.31, "RPBE": 1.46}, "end_over_start_eV": {"r²SCAN": -0.63, "PBEsol": -0.87, "RPBE": -0.66}, "substitution_energy_eV": {"r²SCAN": -0.89, "PBEsol": -0.72, "RPBE": -0.77}, "binding_to_the_vacancy_eV": {"r²SCAN": 0.07, "PBEsol": 0.04, "RPBE": 0.08}, "activation_over_the_host's_own_atom_eV": {"r²SCAN": 1.13, "PBEsol": 0.95, "RPBE": 0.97}, "barrier_of_the_host's_own_atom_eV": {"r²SCAN": 0.41, "PBEsol": 0.32, "RPBE": 0.41}, "vacancy's_formation_energy_with_no_guest_eV": {"r²SCAN": 3.22, "PBEsol": 3.25, "RPBE": 3.02}, "log10_of_the_hop's_rate_per_s": {"100 °C": {"r²SCAN": -8.9, "PBEsol": -4.8, "RPBE": -6.8, "spread": 4.1}, "400 °C": {"r²SCAN": 1.1, "PBEsol": 3.3, "RPBE": 2.2, "spread": 2.2}}, "in_r²SCAN": {"with_no_vacancy": {"distance_from_the_site_Å": 0.1, "neighbours": {"Si": {"count": 1, "shortest_Å": 2.4, "mean_Å": 2.4}, "Ta": {"count": 12, "shortest_Å": 2.56, "mean_Å": 2.99}}, "charge_e": -1.56, "volume_Å³": 21.1, "moment_μB": 0.0}, "at_the_start": {"neighbours": {"Si": {"count": 1, "shortest_Å": 2.4, "mean_Å": 2.4}, "Ta": {"count": 11, "shortest_Å": 2.59, "mean_Å": 2.98}}, "charge_e": -1.56, "volume_Å³": 22.7, "moment_μB": 0.0, "atoms_near": "Si -1.04 -0.58 -2.08; Ta 1.37 0.94 1.99; Ta 1.76 -1.93 0.32; Ta 1.41 0.09 -2.30; Ta -1.47 -0.19 2.33; Ta -1.39 -2.45 0.11; Ta 1.51 2.47 -0.28; Ta -1.39 2.10 -1.47; Ta -2.96 -0.28 -0.34; Ta 3.38 0.25 -0.35; Ta 0.51 -2.68 -2.06"}, "at_the_top": {"neighbours": {"Si": {"count": 1, "shortest_Å": 2.79, "mean_Å": 2.79}, "Ta": {"count": 8, "shortest_Å": 2.47, "mean_Å": 3.0}}, "charge_e": -0.91, "volume_Å³": 22.8, "moment_μB": 0.0, "atoms_near": "Ta 2.03 -0.51 1.30; Ta -0.83 1.00 -2.21; Ta -0.86 -1.60 1.97; Ta 2.29 1.34 -0.85; Si -0.19 -1.70 -2.21; Ta -2.41 -1.52 -0.94; Si 0.50 0.14 3.19; Si -3.04 -0.33 1.29; Ta 1.23 2.41 1.97; Ta -1.72 1.27 2.85"}, "moving_most_across_the_top": "the guest", "at_the_end": {"neighbours": {"Si": {"count": 3, "shortest_Å": 2.6, "mean_Å": 2.74}, "Ta": {"count": 10, "shortest_Å": 2.7, "mean_Å": 3.05}}, "charge_e": -0.94, "volume_Å³": 21.5, "moment_μB": 0.0}, "jump_Å": 2.86, "neighbours_left_behind": 7, "other_atoms_that_moved_over_1_Å": [], "band": [[0.0, 0.0], [0.3, 0.45], [0.9, 1.18], [1.5, 1.54], [2.1, 0.63], [2.6, -0.51], [2.9, -0.72]], "moved_with_spin": false, "rise_in_the_cell's_pressure_from_start_to_top_GPa": -0.51, "estimated_change_at_a_relaxed_volume_eV": {"barrier": -0.04}}}, {"hop": 4, "cell": 3, "between_sites_of": "Ta", "barrier_eV": {"r²SCAN": 1.27, "PBEsol": 1.21, "RPBE": 1.16}, "end_over_start_eV": {"r²SCAN": 0.39, "PBEsol": 0.39, "RPBE": 0.34}, "substitution_energy_eV": {"r²SCAN": -0.24, "PBEsol": -0.17, "RPBE": -0.16}, "binding_to_the_vacancy_eV": {"r²SCAN": -0.18, "PBEsol": -0.14, "RPBE": -0.16}, "activation_over_the_host's_own_atom_eV": {"r²SCAN": 0.62, "PBEsol": 0.58, "RPBE": 0.54}, "barrier_of_the_host's_own_atom_eV": {"r²SCAN": 0.83, "PBEsol": 0.76, "RPBE": 0.78}, "vacancy's_formation_energy_with_no_guest_eV": {"r²SCAN": 1.88, "PBEsol": 1.84, "RPBE": 1.73}, "log10_of_the_hop's_rate_per_s": {"100 °C": {"r²SCAN": -4.2, "PBEsol": -3.4, "RPBE": -2.7, "spread": 1.5}, "400 °C": {"r²SCAN": 3.7, "PBEsol": 4.1, "RPBE": 4.5, "spread": 0.8}}, "in_r²SCAN": {"with_no_vacancy": {"distance_from_the_site_Å": 0.0, "neighbours": {"Si": {"count": 4, "shortest_Å": 2.39, "mean_Å": 2.6}, "Ta": {"count": 10, "shortest_Å": 2.6, "mean_Å": 3.06}}, "charge_e": -1.02, "volume_Å³": 19.5, "moment_μB": 0.0}, "at_the_start": {"neighbours": {"Si": {"count": 4, "shortest_Å": 2.37, "mean_Å": 2.62}, "Ta": {"count": 10, "shortest_Å": 2.65, "mean_Å": 3.12}}, "charge_e": -0.98, "volume_Å³": 20.4, "moment_μB": 0.0, "atoms_near": "Si -0.33 -0.98 2.14; Si -0.36 -0.91 -2.34; Ta 1.04 2.39 0.43; Si 2.67 0.21 0.02; Si -0.61 2.35 -1.55; Ta -2.64 -0.71 0.93; Ta 1.71 1.05 -2.26; Ta -1.88 2.21 0.83; Ta 2.01 -1.71 -1.55; Ta -2.63 0.32 -1.56; Ta 1.86 -2.15 1.47; Ta 2.03 0.54 2.57; Ta -0.11 -3.31 -0.51"}, "at_the_top": {"neighbours": {"Si": {"count": 3, "shortest_Å": 2.39, "mean_Å": 2.62}, "Ta": {"count": 10, "shortest_Å": 2.69, "mean_Å": 3.18}}, "charge_e": -1.0, "volume_Å³": 21.6, "moment_μB": 0.0, "atoms_near": "Si -0.11 0.27 2.37; Si -0.22 0.19 -2.41; Ta 2.15 -0.80 -1.40; Ta -2.50 0.16 1.10; Ta 0.20 -2.73 -0.28; Ta 1.99 -1.21 1.71; Si 2.80 1.16 0.18; Ta -2.47 1.25 -1.38; Ta 1.81 1.99 -2.03; Ta -2.34 -1.47 -2.14; Ta 1.12 3.28 0.61; Ta -0.54 -2.37 2.66"}, "moving_most_across_the_top": "the guest", "at_the_end": {"neighbours": {"Si": {"count": 2, "shortest_Å": 2.56, "mean_Å": 2.73}, "Ta": {"count": 10, "shortest_Å": 2.58, "mean_Å": 3.02}}, "charge_e": -0.98, "volume_Å³": 21.5, "moment_μB": 0.0}, "jump_Å": 2.64, "neighbours_left_behind": 8, "other_atoms_that_moved_over_1_Å": ["Ta 1.2"], "band": [[0.0, 0.0], [0.2, 0.29], [1.0, 1.25], [1.5, 0.85], [1.8, 0.38], [2.0, 0.52], [2.3, 0.49], [2.6, 0.3]], "moved_with_spin": false, "rise_in_the_cell's_pressure_from_start_to_top_GPa": 0.24, "estimated_change_at_a_relaxed_volume_eV": {"barrier": 0.02}}}], "run_times": ["r²SCAN relaxations and elastic bands in our DFT code, for a hop into a vacancy, 3 runs (99 atoms): 36 to 43 s each on one H200.", "searches for lower electronic states, and single points in r²SCAN, PBEsol and RPBE, in our DFT code, 6 runs (99 to 100 atoms): 44 to 132 s each on one H200.", "a search for paths on the learned potential PET-MAD-S 1.6, 4 runs (99 atoms): 1,006 to 1,294 s each on 4 vCPUs (AMD EPYC).", "r²SCAN relaxations and elastic bands in our DFT code, for a hop into a vacancy, 5 runs (99 atoms): 30 to 54 s each on one H100.", "searches for lower electronic states, and single points in r²SCAN, PBEsol and RPBE, in our DFT code, 9 runs (99 to 100 atoms): 51 to 164 s each on one H100.", "r²SCAN relaxations in our DFT code, of a guest on the host's site, 4 runs (100 atoms): 230 to 301 s each on 8 vCPUs (AMD EPYC 9755).", "r²SCAN relaxation of an element's crystal in our DFT code, 2 runs (1 to 2 atoms): 11 to 13 s each on 8 vCPUs (AMD EPYC).", "PBEsol relaxation of an element's crystal in our DFT code, 2 runs (1 to 2 atoms): 8 to 9 s each on 8 vCPUs (AMD EPYC).", "RPBE relaxation of an element's crystal in our DFT code, 2 runs (1 to 2 atoms): 9 to 10 s each on 8 vCPUs (AMD EPYC)."]}